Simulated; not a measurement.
{"formula": "Sr3Ag2", "space_group": "R-3", "property": "surface energy and work function", "of": {"face": "(0 0 0 1)", "termination": "half a plane of Sr, with 3 Sr at 1.35 Å beneath it as cut"}, "method": {"name": "r²SCAN on a slab", "program": "dft", "known_error": "In our r²SCAN tests, work functions were 0.2 eV too low on average and up to 0.7 (37 faces of 16 crystals), and five elements' mean surface energies within 21% of measurement; compounds' are untested."}, "notes": ["The surface stress is rough: in our test on one face of a metal, it went from 0.8 to 1.9 N/m with the mesh and the thickness.", "The cut leaves half of one plane on each side, and a face that ends in a whole plane can have very different values.", "The slab is bare and stoichiometric. A learned potential (PET-OMat) chose its cut and starting positions, from which r²SCAN relaxed it. A reconstruction may have been missed, and no other thickness was tried."], "caution": "The crystal's structure or ground state is in some doubt; see the notes after the results.", "values": {"surface_energy_J_per_m2": 0.49, "work_function_eV": 2.62, "tensile_surface_stress_averaged_over_directions_N_per_m": 0.4, "outer_atoms_move_out_from_slab_middle_A": {"Sr": 0.12}}, "structure": {"cell": {"a": 10.006, "c": 18.578}, "sites": [["Sr", "3a", 0, 0, 0], ["Sr", "6c", 0, 0, 0.2067], ["Sr", "18f", 0.0191, 0.2598, 0.5943], ["Ag", "18f", 0.0259, 0.6006, 0.5618]], "relaxed_in": "r²SCAN", "starting_structure": "a measured one from the Crystallography Open Database", "slab": {"atoms": 60, "thickness_A": 12.4, "surface_cell": {"a": 10.01, "b": 17.33, "gamma": 90.0}}}, "ground_state": {"method": "r²SCAN", "program": "dft", "energy_above_hull_meV_per_atom": 0, "magnetic_order": "none"}, "notes_on_the_results": {"notes": ["The cut breaks 10.4 Sr–Ag (3.41 Å) and 8.1 Sr–Sr (3.84 to 4.20 Å) bonds per nm², for the two new faces together.", "Another cut of this face gives 0.5 J/m², as the mean of its two sides.", "The remaining notes are on the crystal's structure and ground state.", "Learned potentials relaxed some other structures of this formula and put them higher, and DFT didn't calculate them, so one may still be lower."]}, "run_times": {"this_property": ["The learned potential PET-OMat, first guess at the structure, which DFT may not use (15 atoms): 8 s on 4 vCPUs (Intel Xeon).", "The learned potential PET-OMat, screening and relaxations of candidate slabs, 3 runs (at most 112 atoms): from 59 s (1 face) to 2.9 min (15 faces) on 16 vCPUs, summing to 4.9 min.", "r²SCAN relaxation in a fixed cell (30 atoms, 25 k-points, cell with vacuum, 4 steps): 63 s on 16 vCPUs (AMD EPYC).", "r²SCAN single point, 2 runs: 2.5 min (15 atoms, 441 k-points) and 3.2 min (30 atoms, 49 k-points, cell with vacuum) on 4 vCPUs (Intel Xeon 6975P-C).", "r²SCAN single point (30 atoms, 264 k-points): 2.8 min on 16 vCPUs (Intel Xeon).", "r²SCAN relaxation in a fixed cell, 5 runs (cell with vacuum): from 42 s (30 atoms, 16 k-points, 4 steps) to 3.0 min (60 atoms, 12 k-points, 5 steps) on 16 vCPUs (AMD EPYC), summing to 9.6 min.", "r²SCAN single point, 8 runs: from 41 s (30 atoms, 36 k-points, cell with vacuum) to 3.0 min (60 atoms, 24 k-points, cell with vacuum) on 16 vCPUs (AMD EPYC), summing to 14 min.", "Together these used 8.9 vCPU-hours.", "These runs were for 6 cuts of its faces together."]}}